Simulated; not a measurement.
{"formula": "Ag2RuF6", "space_group": "C2/m", "property": "electronic permittivity and Born charges", "method": {"name": "HSE06 perturbation theory, with the ions held, on the structure from r²SCAN, in its magnetic order and averaged over that order's domains", "program": "dft", "known_error": "In our tests of HSE06 on 15 magnetic insulators, beside four in which it gave no value or didn't finish, the electronic permittivity was typically 6% from the measured one, and no crystal's mean error was much over 10%, except in two compounds of Eu, whose values were 20 and 51% too high, but no tested crystal had a moment on a 4d or 5d metal."}, "notes": ["The indices and the reflectance, at normal incidence, hold well below the gap and above the vibrations, and the polarisability is by Clausius and Mossotti's relation. A single permittivity is a mean over directions, and the single index and the reflectance follow from the mean electronic permittivity. The principal indices are listed lowest first, and the birefringence is their spread.", "Tensors have x along a and y in the plane of a and b, and a Born tensor is that of the atom at its site's listed position, with a row for each direction of the field. An element's sites are numbered in the structure's order.", "The structure's stability wasn't tested in HSE06.", "The remaining notes are on the crystal's structure and ground state.", "r²SCAN can choose the wrong magnetic order, or give one to a crystal that really has none."], "caution": "Some of these results are doubtful; see the notes after them.", "values": {"electronic_permittivity": 3.03, "refractive_index": 1.74, "principal_refractive_indices": [1.729, 1.744, 1.751], "birefringence": 0.022, "reflectance_below_the_gap": 0.073, "electronic_polarisability_Å3_per_formula_unit": 12.8, "electronic_permittivity_tensor": [[3.07, 0, 0], [0, 2.99, 0], [0, 0, 3.04]], "born_charges_e": [{"site": "Ag", "mean": 1.43, "tensor": [[1.57, 0, 0.02], [0, 1.32, 0], [0.05, 0, 1.41]]}, {"site": "Ru", "mean": 4.2, "tensor": [[4.36, 0, -0.29], [0, 3.8, 0], [-0.33, 0, 4.45]]}, {"site": "F1", "mean": -1.2, "tensor": [[-1.87, 0, 0.87], [0, -0.56, 0], [1.0, 0, -1.17]]}, {"site": "F2", "mean": -1.17, "tensor": [[-0.94, -0.37, -0.37], [-0.3, -1.33, -0.74], [-0.44, -0.8, -1.23]]}]}, "structure": {"cell": {"a": 5.8, "b": 9.318, "c": 4.917, "beta": 94.96}, "sites": [["Ag", "4g", 0, 0.3472, 0], ["Ru", "2c", 0, 0, 0.5], ["F", "4i", 0.2637, 0, 0.2989], ["F", "8j", 0.1436, 0.1479, 0.7407]], "relaxed_in": "r²SCAN", "starting_structure": "a calculated one, made by putting other elements into a structure from the Materials Project or the Crystallography Open Database and relaxing it with the learned potential PET-OMat"}, "ground_state": {"method": "r²SCAN", "program": "dft", "energy_above_hull_meV_per_atom": 0, "magnetic_order": "antiferromagnetic", "kind_of_order_is_decided_in_this_method": false}, "notes_on_the_results": {"notes": ["Where the gap without exact exchange is narrow or closed, as it is here, HSE06's electronic permittivity can be far off.", "The remaining notes are on the crystal's structure and ground state.", "The magnetic order is undecided, since the lowest states are too close to rank with confidence.", "The gap depends on the order: in r²SCAN and on the same k-points, another state, with a net moment of 2.0 μB per formula unit, has a gap that is 0.12 eV narrower.", "Without a U, the gap in r²SCAN of a compound with moments on an open d shell can be several times too narrow.", "The ground state leaves out spin–orbit coupling, which is strong on Ru, and can change or remove the moments, and with them the order and any gap."]}, "run_times": {"this_property": ["HSE06 single point (18 atoms, 32 k-points, spin-polarised): 1.7 min on 16 vCPUs (Intel Xeon).", "HSE06 DFPT permittivity and Born charges with their ground state (18 atoms, 32 k-points, further k-points of its own for the field's response, spin-polarised): 21 min on 32 vCPUs (Intel Xeon).", "Together these used 12 vCPU-hours."]}}